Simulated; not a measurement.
{"formula": "HfCo2B2", "space_group": "I4/mmm", "property": "relaxed structure and formation energy", "method": {"name": "r²SCAN", "program": "dft", "known_error": "On alloys and other crystals with few anions or none in our tests, it missed measured formation enthalpies by 0.05 eV per atom and volumes by 1.5% on average. Its competing phases and elements may have used any of our builds. Put on one zero, their energies agreed within 0.13 meV per atom in nine of ten, but about one magnetic run in fifty ended in another state."}, "notes": ["A learned potential took the relaxation's first steps, and DFT finished it. No distortion of lower symmetry was looked for, except any that an order of spins or orbitals brings, so the crystal may be unstable against one.", "The values with spin–orbit coupling rest on a further run, with no atom moved. All the others leave it out.", "The hull is built from a list of measured and predicted phases of these elements, in the same method. Most of those were relaxed by a learned potential and then loosely by DFT, which in a few left the potential's cell as it was.", "In our tests the cohesive energies of 22 transition metals missed by 0.4 eV per atom on average, and a compound carries its elements' errors in proportion.", "The states at the Fermi level are averaged over about 0.1 eV.", "The formation energy is relative to hcp Hf, ferromagnetic fcc Co (lower in r²SCAN than its usual form) and α-rhombohedral B.", "Our list of phases has no other structure of this formula, so none was compared.", "r²SCAN puts the magnetic metals Cr, Fe and Co too low in energy beside many of their compounds, so one that has been made can seem unstable, most of all where that element is among its competing phases. In our tests, the formation energies of CoSb, Co₂P, Zr₂Co, HfCo₂, FeGe, FeSi and Cr₃Si lay about 0.1 to 0.2 eV per atom above measured ones, but those of Pt's alloys with Cr or Fe (CrPt₃, FePt, FePt₃ and Fe₃Pt) lay about as far below."], "structure": {"cell": {"a": 3.437, "c": 8.464}, "sites": [["Hf", "2a", 0, 0, 0], ["Co", "4d", 0, 0.5, 0.25], ["B", "4e", 0, 0, 0.3836]], "relaxed_in": "r²SCAN", "before_relaxation": {"source": "a calculated one from the Open Quantum Materials Database", "space_group": "I4/mmm", "cell": {"a": 3.454, "c": 8.509}, "sites": [["Hf", "2a", 0, 0, 0], ["Co", "4d", 0, 0.5, 0.25], ["B", "4e", 0, 0, 0.3858]]}}, "values": {"formation_energy_eV_per_atom": -0.628, "energy_above_hull_meV_per_atom": 14, "cohesive_energy_eV_per_atom": 6.27, "band_gap_eV": 0.0, "states_at_fermi_level_per_eV_per_atom": 0.32, "unenhanced_sommerfeld_coefficient_mJ_per_K2_per_mol_of_atoms": 0.76, "density_g_per_cm3": 10.56, "volume_Å3_per_atom": 10.0, "magnetic_order": "none", "formation_energy_with_spin_orbit_eV_per_atom": -0.63, "band_gap_with_spin_orbit_eV": 0.0, "states_at_fermi_level_with_spin_orbit_per_eV_per_atom": 0.32, "dimensions_of_bonding": 3, "is_polar": false, "nearest_neighbours_Å": {"B–B": 1.97, "Co–B": 2.06, "Hf–B": 2.62}, "neighbours": {"Hf": "8 B at 2.62 Å, 8 Co at 2.73 Å and 4 Hf at 3.44 Å [2 more B at 3.25 Å]", "Co": "4 B at 2.06 Å, 4 Co at 2.43 Å and 4 Hf at 2.73 Å [CoB₄ tetrahedron]", "B": "1 B at 1.97 Å, 4 Co at 2.06 Å and 4 Hf at 2.62 Å"}, "lowest_mixture_of_other_formulas": [{"formula": "HfB2", "space_group": "P6/mmm", "share_of_atoms": 0.6, "formation_energy_eV_per_atom": -1.07, "structure_is_from": "the Materials Project"}, {"formula": "Co", "share_of_atoms": 0.4}], "energy_above_that_mixture_meV_per_atom": 14}, "notes_on_the_results": {"notes": ["The relaxed crystal is itself among the listed phases, one from OQMD.", "No lower state came from starting with parallel or opposed spins."]}, "run_times": {"relaxation_and_ground_state": ["The learned potential PET-OMat, first guess at the structure, which DFT may not use (5 atoms): 6 s on 4 vCPUs (Intel Xeon).", "r²SCAN single point, 10 runs: from 3 s (5 atoms, 600 k-points, light settings) to 18 s (10 atoms, 300 k-points, spin-polarised, light settings) on 4 vCPUs, summing to 85 s.", "r²SCAN relaxation (5 atoms, 864 k-points, 6 steps): 11 s on 4 vCPUs (Intel Xeon 6975P-C).", "r²SCAN single point with band energies (5 atoms, 864 k-points, bands at 348 k-points): 7 s on 16 vCPUs (Intel Xeon).", "r²SCAN single point with density of states (5 atoms, 432 k-points, 3,456-point k-mesh for the density of states): 5 s on 4 vCPUs (AMD EPYC 9R45).", "r²SCAN+SOC single point with density of states (5 atoms, 432 k-points, 3,456-point k-mesh for the density of states): 16 s on 4 vCPUs (AMD EPYC 9R45).", "Together these used 10 vCPU-minutes."]}}